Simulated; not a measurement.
{"formula": "SrBe3O4", "space_group": "P-62c", "property": "point defect", "of": {"defect": "Pr on Sr's site"}, "method": {"name": "HSE06 supercell at one k-point, with the atoms held where r²SCAN left them after a search in PBEsol, and corrected for its size, with the 4f electrons of Pr held in the core, as many as Pr³⁺ has", "program": "VASP 6.6.1, with our DFT code for the band gap and the permittivities, and pydefect 0.10.1 for the correction", "known_error": "This sort of defect wasn't checked systematically, but donors' levels deeper than 0.1 eV were 0.3 eV from measured ones on average, and anion vacancies' 0.5 eV; any level at which the 4f shell of Pr gains or loses an electron is missing, and so is any charge that needs one."}, "notes": ["Charges from +1 to −1 were calculated, in a supercell of 112 atoms whose images lie 10.0 Å apart. There, at one mean-value k-point, away from Γ, VASP relaxed eleven defect structures with PBEsol, and then, with r²SCAN, the best at each charge that the defect held. A relaxation stops, often at its first step in the second functional, once it is predicted to gain under 4 meV more in the first or 8 meV in the second, and that gain is counted. One that runs out of steps may have up to 50 meV left. The size correction (after Kumagai and Oba) uses a static permittivity of 8.0 to 8.8 by axis.", "The 4f electrons of Pr are held in the core, so any band edge, level or trapping that they would bring is left out.", "Only the nearest neighbours are listed, so longer bonds may be left out.", "The remaining notes are on the crystal's structure and ground state.", "The gap in r²SCAN is typically 20 to 30% too narrow, by our tests."], "caution": "Some of these results are doubtful; see the notes after them.", "values": {"host_band_gap_eV": 5.72, "stable_charges": [1, 0, -1], "further_charges_may_be_stable": true, "transition_levels": [{"charges": "+1/0", "above_valence_band_eV": 4.92, "below_conduction_band_eV": 0.8}, {"charges": "0/-1", "above_valence_band_eV": 5.44, "below_conduction_band_eV": 0.28}]}, "structure": {"cell": {"a": 4.587, "c": 8.917}, "sites": [["Sr", "2c", "1/3", "2/3", 0.25], ["Be", "2a", 0, 0, 0], ["Be", "4f", "1/3", "2/3", 0.5711], ["O", "2d", "2/3", "1/3", 0.25], ["O", "6g", 0.3344, 0, 0]], "relaxed_in": "r²SCAN", "starting_structure": "a measured one from the Crystallography Open Database"}, "ground_state": {"method": "r²SCAN", "program": "our DFT code", "energy_above_hull_meV_per_atom": 0, "magnetic_order": "none"}, "notes_on_the_results": {"notes": ["VASP then ran HSE06 on four of the defect's structures and on the perfect cell, with the atoms held. Those are the states that were stable in r²SCAN or might become so, and the hybrid hasn't tested any other charge. The valence-band top is the perfect cell's highest level, moved by r²SCAN's step from its k-point to the true top, and the gap of 5.7 eV is HSE06's by our DFT code.", "As the Fermi level rises through the gap, the defect's charge goes from +1 to 0, then −1. (+1/0) lies 4.92 eV above the valence-band top and 0.80 eV below the conduction-band bottom. (0/−1) lies 5.44 eV above the valence-band top and 0.28 eV below the conduction-band bottom.", "Counting from the valence-band top, the study from r²SCAN's energies, in the same gap, has (+1/0) at 4.59 eV. That study's energy at a charge of 0 isn't plain r²SCAN's, whose self-interaction tends to spread a carrier. The trapped electron's energy is taken from its orbital, as calculated in the same structure without that carrier. Not all of that study's levels are settled.", "At a charge of +1, it has 9 O at 2.48 to 2.67 Å and 8 Be at 2.87 to 3.09 Å, where Sr had 9 O at 2.65 to 2.70 Å and 8 Be at 2.86 to 3.09 Å. At a charge of 0, with one unpaired electron and 44% of the atoms' spin on one Pr, it has 9 O at 2.48 to 2.93 Å and 8 Be at 2.87 to 3.29 Å, where Sr had 9 O at 2.65 to 2.70 Å and 8 Be at 2.86 to 3.09 Å. At a charge of −1, it has 8 O at 2.51 to 2.80 Å and 8 Be at 2.86 to 3.02 Å, where Sr had 9 O at 2.65 to 2.70 Å and 8 Be at 2.86 to 3.09 Å (of which 2 Be are now 3.40 Å away and 1 O is now 3.25 Å away), and lies 0.3 Å off the site.", "With self-interaction taken out, the study in r²SCAN traps an electron 1.14 eV from the conduction-band bottom, at a charge of 0. Methods can differ by half an eV or more on such a carrier, even on one structure.", "No starting structure put a second electron into the first one's distortion, so a state with two may lie lower than any here, which would deepen its level or add one.", "HSE06 often makes so wide a gap too narrow, by a few tenths of an eV or, in the widest, by over 2 eV, so levels may lie further from one edge or both than is given, and one just inside the true gap may be missed."]}, "run_times": {"this_property": ["Our DFT code, r²SCAN single point (16 atoms, 75 k-points): 10 s on 4 vCPUs (AMD EPYC).", "Our DFT code, HSE06 single point with band energies (16 atoms, 48 k-points, bands at 1 k-point): 12 s on 16 vCPUs (AMD EPYC).", "Our DFT code, r²SCAN single point with band energies (16 atoms, 196 k-points, bands at 4 k-points): 14 s on 4 vCPUs (Intel Xeon).", "Our DFT code, r²SCAN DFPT Γ-point phonons, permittivity and Born charges with their ground state (16 atoms, 75 k-points, further k-points of its own for the field's response): 21 s on 16 vCPUs (AMD EPYC).", "pydefect, finite-size charge corrections, 20 runs: 2 to 6 s each on 4 vCPUs, summing to 65 s.", "Its runs, timed or not, include those on the perfect crystal, and the semilocal search for the defect's structures."]}}